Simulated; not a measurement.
{"formula": "Cd8Te7Se", "space_group": "F-43m", "property": "point defect", "of": {"defect": "Te vacancy", "site": ["Te", "4a", 0, 0, 0]}, "method": {"name": "HSE06 supercell at one k-point, with the atoms relaxed from where r²SCAN+rVV10 left them after a search in PBEsol, and corrected for its size, with r²SCAN+rVV10's changes of energy in a larger supercell of 128 atoms", "program": "VASP 6.6.1, with our DFT code for the band gap and the permittivities, and pydefect 0.10.1 for the correction", "known_error": "Seven anion vacancies' levels were 0.5 eV from measured ones on average; those tests had no larger supercell and no relaxation in the hybrid."}, "notes": ["An element's sites are numbered in the order in which the structure lists them.", "The remaining notes are on the crystal's structure and ground state.", "Without spin–orbit coupling, a narrow gap in r²SCAN+rVV10 of a compound of Sb, Te, Hg or Tl can be too wide as well as too narrow.", "With spin–orbit coupling a gap in r²SCAN+rVV10 is usually too narrow, so it needn't be nearer the real one than the gap without."], "caution": "Some of these results are doubtful; see the notes after them.", "structure": {"cell": {"a": 12.931}, "sites": [["Cd", "16e", 0.1254, 0.1254, 0.1254], ["Cd", "16e", 0.6201, 0.6201, 0.6201], ["Te", "4a", 0, 0, 0], ["Te", "24g", 0.5011, 0.25, 0.25], ["Se", "4b", 0.5, 0.5, 0.5]], "relaxed_in": "r²SCAN+rVV10", "starting_structure": "an ordered model of a disordered alloy, made by putting other elements into a structure from the Materials Project or the Crystallography Open Database and relaxing it with the learned potential PET-OMat"}, "values": {"host_band_gap_eV": 1.4, "stable_charges": [2, 0], "further_charges_may_be_stable": true, "transition_levels": [{"charges": "+2/0", "above_valence_band_eV": 0.99, "below_conduction_band_eV": 0.41}]}, "ground_state": {"method": "r²SCAN+rVV10", "program": "our DFT code", "energy_above_hull_meV_per_atom": 7, "magnetic_order": "none"}, "notes_on_the_results": {"notes": ["Charges from +2 to 0 were calculated, in a supercell of 64 atoms whose images lie 12.9 Å apart. There, at one mean-value k-point, away from Γ, VASP relaxed 14 defect structures with PBEsol, and then, with r²SCAN+rVV10, the best at each charge that the defect held. A relaxation stops, often at its first step in the second functional, once it is predicted to gain under 4 meV more in the first or 8 meV in the second, and that gain is counted. One that runs out of steps may have up to 50 meV left. The size correction (after Kumagai and Oba) uses a static permittivity of 10.5. Each of two sites of Te had its own search through the charges. The numbers here are for the site Te1, on which the defect costs least in r²SCAN+rVV10, to within 0.1 eV, in mid-gap.", "VASP then relaxed the perfect cell and two of the defect's structures in HSE06, on the same lattice but without dispersion forces. The perfect cell's atoms moved by up to 0.01 Å, which gained 0.00 eV, and the defect's structures were given the same moves beforehand. The valence-band top is the perfect cell's highest level, moved by r²SCAN's step from its k-point to the true top. The gap of 1.40 eV is HSE06's by our DFT code on r²SCAN's structure, plus the 0.01 eV by which relaxing widened it at the cell's k-point. These values leave out spin–orbit coupling, which narrows the ground state's gap by 0.25 eV.", "With r²SCAN+rVV10, VASP also relaxed the states that are stable or nearly so in a larger supercell, of 128 atoms whose images lie 18.3 Å apart, and corrected them likewise. That changed their energies by −0.02 eV at +2 and +0.03 eV at 0. HSE06 wasn't run in that cell, and its energies at those charges are given the same changes.", "As the Fermi level rises through the gap, the defect's charge goes from +2 to 0. (+2/0) lies 0.99 eV above the valence-band top and 0.41 eV below the conduction-band bottom. It takes more than one electron at once (negative U), and there the charge +1 lies 0.36 eV higher by a hydrogen-like estimate. No negative state was found to be stable in the gap.", "Counting from the valence-band top, the study from r²SCAN+rVV10's energies, in HSE06's gap of 1.39 eV on r²SCAN's structure, has (+2/0) at 0.72 eV.", "At a charge of +2, its 4 nearest Cd (at first 2.81 Å away) move about 0.65 Å outwards. At a charge of 0, its 4 nearest Cd (at first 2.81 Å away) move by up to 0.7 Å outwards and 0.8 Å inwards.", "The defect's own relaxation in HSE06 gained 0.02 eV at +2 and 0.01 eV at 0.", "No run was made at a negative charge, since the search stops where PBEsol shows no level of the defect's own for more electrons, so such a state isn't ruled out.", "The levels on the other site are only for information, and are from r²SCAN+rVV10's energies in the first supercell, counted from HSE06's valence-band top. On Te2 it costs 0.14 eV more in mid-gap, and has (+2/0) at 0.73 eV.", "The remaining notes are on the crystal's structure and ground state.", "The ground state's band edges weren't searched for again with spin–orbit coupling, so its gap with that may be too wide."]}, "run_times": {"this_property": ["Our DFT code, r²SCAN single point, 2 runs (16 atoms): 13 s (16 k-points) and 24 s (4×4×4 k-mesh) on 4 vCPUs (AMD EPYC).", "Our DFT code, r²SCAN single point with band energies, 3 runs (16 atoms): from 15 s (16 k-points, bands at 2 k-points) to 37 s (16 k-points, bands at 22 k-points) on 4 vCPUs (AMD EPYC), summing to 67 s.", "Our DFT code, HSE06 single point with band energies (16 atoms, 3×3×3 k-mesh, bands at 1 k-point): 1.8 min on 16 vCPUs (AMD EPYC).", "Our DFT code, r²SCAN DFPT Γ-point phonons, permittivity and Born charges with their ground state (16 atoms, 4×4×4 k-mesh, 6×6×6 k-mesh for the density and further k-points of its own for the field's response): 3.1 min on 16 vCPUs (AMD EPYC).", "pydefect, finite-size charge corrections, 13 runs: 2 s each on 4 vCPUs, summing to 26 s.", "Its runs, timed or not, include those on the perfect crystal, and the semilocal search for the defect's structures."]}}